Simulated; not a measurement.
{"formula": "BiCuOSe", "space_group": "P4/nmm", "property": "elastic stiffness", "method": {"name": "r²SCAN, from the stresses under strains of about 1% with the atoms relaxed, at 0 K", "program": "dft", "known_error": "In our tests of r²SCAN on semiconductors and insulators without moments, the bulk modulus was typically 6% from the measured one (167 crystals), and the shear modulus 4%, mostly too high (57)."}, "notes": ["The constants are the independent ones, in Voigt's notation, with x along a and y in the plane of a and b.", "The first three moduli are a polycrystal's, as Hill's means of Reuss's and Voigt's bounds, and they give the sound speeds and the Debye temperature. The hydrostatic bulk modulus is a single crystal's, in the limit of zero pressure. The minimum conductivity is Cahill's estimate of what vibrations alone would carry in the same solid fully disordered, at high temperature, and isn't the crystal's.", "An elastically stable crystal can still have unstable vibrations.", "The values leave out spin–orbit coupling.", "The remaining notes are on the crystal's structure and ground state.", "The ground state's two gaps alone don't show whether spin–orbit coupling has inverted the bands.", "r²SCAN puts Cu's and Ag's filled d levels too high, so such a compound's gap is typically 0.6 to 1.1 eV too narrow, and can close.", "With spin–orbit coupling a gap in r²SCAN is usually too narrow, unless the bands are inverted, so it needn't be nearer the real one than the gap without."], "values": {"bulk_modulus_GPa": 86.1, "shear_modulus_GPa": 33.3, "young_modulus_GPa": 88.5, "poisson_ratio": 0.33, "elastically_stable": true, "elastic_constants_GPa": {"C11": 155, "C12": 64.6, "C13": 61.1, "C33": 106, "C44": 25.8, "C66": 44.0}, "density_g_per_cm3": 8.81, "hydrostatic_bulk_modulus_GPa": 84.5, "bulk_modulus_bounds_GPa": [84.5, 87.7], "shear_modulus_bounds_GPa": [32.2, 34.4], "universal_anisotropy_index": 0.39, "bulk_over_shear_modulus": 2.59, "young_moduli_along_x_y_z_GPa": [113, 113, 72.0], "linear_compressibilities_along_x_y_z_per_TPa": [2.84, 2.84, 6.16], "longitudinal_sound_speed_km_per_s": 3.85, "transverse_sound_speed_km_per_s": 1.94, "mean_sound_speed_km_per_s": 2.18, "debye_temperature_K": 251, "minimum_lattice_thermal_conductivity_W_per_m_K": 0.64}, "measured": ["The measured isotropic Young's modulus is about 78.8 GPa, at 300 K, on a polycrystal (quoted by Zhang et al., Materials, 2017).", "Crystals usually soften as they warm, so a modulus that is measured at room temperature tends to lie below the true one at 0 K.", "Measured: Debye temperature 243 K (298 K, from elastic constants).", "Measured: Poisson's ratio 0.25 (298 K).", "Measured: Poisson's ratio 0.25.", "Measured: Young's modulus 76.5 GPa (298 K).", "Measured: Young's modulus 76.5 GPa (tetragonal, ZrSiCuAs type).", "Measured: bulk modulus 83 GPa (powder, synchrotron XRD in diamond anvil cell).", "Measured: density 8.9 g/cm³ (298 K, theoretical density from cell).", "Measured: density 8.9 g/cm³ (ZrCuSiAs type, 298 K, theoretical density from lattice parameters).", "Measured: longitudinal speed of sound 3290 m/s.", "Measured: longitudinal speed of sound 3290 m/s (298 K).", "Measured: longitudinal speed of sound 3.29 km/s (polycrystal, 295 K, ultrasonic pulse-echo).", "Measured: mean speed of sound 2.107 km/s (polycrystal, 295 K, Debye average of ultrasonic speeds).", "Measured: transverse speed of sound 1900 m/s, or 1.9 km/s (298 K).", "Measured: transverse speed of sound 1900 m/s.", "Measured: transverse speed of sound 1900 m/s (298 K)."], "structure": {"origin_choice": 2, "cell": {"a": 3.917, "c": 9.035}, "sites": [["Bi", "2c", 0.25, 0.25, 0.3612], ["Cu", "2a", 0.75, 0.25, 0], ["O", "2b", 0.75, 0.25, 0.5], ["Se", "2c", 0.25, 0.25, 0.8276]], "relaxed_in": "r²SCAN", "starting_structure": "a calculated one from the Materials Project"}, "ground_state": {"method": "r²SCAN", "program": "dft", "energy_above_hull_meV_per_atom": 0, "magnetic_order": "none"}, "run_times": {"this_property": ["r²SCAN relaxation in a fixed cell for the elastic constants, 5 runs (8 atoms, 384 k-points): from 6 s (1 step) to 40 s (6 steps) on 16 vCPUs (Intel Xeon), summing to 2.4 min.", "r²SCAN single point for the elastic constants (8 atoms, 384 k-points): 15 s on 4 vCPUs (Intel Xeon).", "Together these used 39 vCPU-minutes."]}}